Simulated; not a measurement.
{"title": "On CdF₂(111), one Cd atom takes 1 CO", "sort": "ligand addition", "process": "A model of a step in thermal atomic layer etching. Materials and reagents are varied systematically, so this pair needn't be a known or workable etch.", "surface": "CdF₂(111). The reacting atom is one of the top Cd atoms, chosen for its low coordination. It starts with 7 F as neighbours, of which no F is terminal.", "notation": "Each energy is that of its equation's right side less the left, so it's negative where energy is released. What isn't in square brackets is a gas.", "series": [{"series": "On fluorides and fluorinated surfaces, a metal atom takes 1 CO", "what_changes": "the surface", "here": "CdF₂(111)"}, {"series": "On the (111) face of a fluorite difluoride, a metal atom takes 1 CO", "what_changes": "the compound", "here": "CdF₂"}, {"series": "On CdF₂(111), one Cd atom takes 1 of a neutral base", "what_changes": "the ligand", "here": "CO"}, {"series": "On CdF₂(111), one Cd atom takes one CO after another", "what_changes": "their number", "here": 1}], "method": {"slab": "The slab was cut from the crystal, at r²SCAN+rVV10's lattice, as a stoichiometric and nonpolar one whose ending the learned potential PET-MAD chose. Both its sides were relaxed in r²SCAN+rVV10 before its lowest atoms were held. For this record DFT relaxed all but the 24 held atoms of the slab's 108 (Cd₃₆F₇₂), in a periodic cell of 13.14 by 13.14 Å at 60° (1.50 nm²) that is 27.5 Å high.", "dft": "Plane-wave PAW DFT in our DFT code, with a cutoff of 570 eV (around which the plane waves fade out), the Γ point alone, Gaussian smearing of 0.02 eV and a dipole correction. Each gas is one molecule in a box, at the same cutoff. Structures were converged on r²SCAN+rVV10's own forces, to 0.03 eV/Å unless a doubt says otherwise, by our optimiser, in which a learned potential only chooses the next point. Each energy is then a single point with a search for lower electronic states, magnetic ones included. The values in HSE06-D3(BJ), rev-vdW-DF2, RPBE and ωB97M-V are such single points on r²SCAN+rVV10's structures, and not those methods' own minima or saddles. RPBE has no dispersion term, so can put a state that dispersion binds, as it does a large adsorbed molecule, far too high.", "search": "Each changed surface was searched with the potential PET-MAD-S 1.6, learned from r²SCAN without spin, with D3(BJ) added, in 144 to 480 relaxations from random starts, short hot dynamics, ligands placed anew and hops of anions. Only forms in which every ligand is whole and bonded to the reacting atom, and no other metal atom has moved by over 1.6 Å, were counted. Those counts include a deeper search, from new starts and with more moves of anions, for the surface without its Cd atom and 2 F. The vacancy was also searched without the limit on moves, which gained 0.1 eV at most. Molecules' shapes and spins were searched with the learned potential OrbMol-v2. DFT relaxed the lowest one or few of each, and its own lowest is given. A lower form may exist.", "crystal": "The bulk crystal is CdF₂ in the space group Fm-3m, relaxed in r²SCAN+rVV10, with a 7×7×7 mesh of k-points."}, "known_errors": ["This sort of step hasn't been checked against measurements on surfaces.", "A search with twice the effort and another seed led DFT to a form of one of the changed surfaces over 0.1 eV lower in 11 of 46 repeated cases (by up to 1.33 eV). Those repeats were made without any deeper search. On halides, slabs with 1.5 to 2.1 times the atoms changed 12 cases' energies by 0.076 eV on average (2.1% of their mean size), and by at most 0.22. VASP, on the same structures and where it found the same total moments, changed 26 cases' energies by 0.035 eV on average (1.3% of their mean size), and by at most 0.18. A finer k-mesh changed 24 cases' energies by 0.007 eV on average (0.2% of their mean size), and by at most 0.08.", "With two or more ligands on the atom, one search alone can miss a far lower form. ", "Molecules and crystals passed our check of the changes between like cases, against measured or tabulated enthalpies, which include the vibrations that these energies lack. r²SCAN+rVV10's mean errors, with their shares of the enthalpies' mean size, were 0.17 eV (5%) for 19 sublimations of halides, 0.10 eV (9%) for 13 gaseous dimers and adducts, 0.31 eV (33%) for 9 gas reactions that each exchange two to four F for Cl (half of it from InF₃ alone) and 0.33 eV (35%) for 4 reactions that form gaseous acetylacetonates. In the first two groups its values mostly lie above the enthalpies. On r²SCAN+rVV10's structures the four shares were 4, 8, 50 and 52% in HSE06-D3(BJ); 11, 10, 39 and 46% in rev-vdW-DF2; 43, 42, 41 and 53% in RPBE; 4, 5, 35 and 24% in ωB97M-V.", "Energies are electronic ones, extrapolated to no smearing, with no zero-point, thermal or entropy terms and no spin–orbit coupling. They hold for this slab and coverage, and the slab's size wasn't varied for this case.", "These are differences between minima. No barrier was calculated, nor any decomposition of the ligands, and each gas is the one written molecule, though some would condense or form larger ones."], "values": [{"quantity": "energy to take up the last ligand", "definition": "[the starting surface] + CO → [the surface with 1 CO on its Cd atom]", "eV": {"r²SCAN+rVV10": -0.4, "HSE06-D3(BJ)": -0.36, "rev-vdW-DF2": -0.32, "RPBE": 0.0, "ωB97M-V": -0.32}, "agreement": "The 4 methods with dispersion agree on the sign, and span 0.08 eV, or 20% of r²SCAN+rVV10's value."}, {"quantity": "energy for the atom to leave with its ligands", "definition": "[the surface with 1 CO on its Cd atom] → [the surface without its Cd atom and 2 F] + CdF₂(CO)", "eV": {"r²SCAN+rVV10": 4.94, "HSE06-D3(BJ)": 4.37, "rev-vdW-DF2": 3.94, "RPBE": 2.34, "ωB97M-V": 4.84}, "agreement": "The 4 methods with dispersion agree on the sign, and span 1.00 eV, or 20% of r²SCAN+rVV10's value. RPBE, without dispersion, has the same sign as r²SCAN+rVV10."}, {"quantity": "energy for the atom to leave as its plain halide", "definition": "[the starting surface] → [the surface without its Cd atom and 2 F] + CdF₂", "eV": {"r²SCAN+rVV10": 4.79, "HSE06-D3(BJ)": 4.23, "rev-vdW-DF2": 3.79, "RPBE": 2.42, "ωB97M-V": 4.73}, "agreement": "The 4 methods with dispersion agree on the sign, and span 1.00 eV, or 21% of r²SCAN+rVV10's value. RPBE, without dispersion, has the same sign as r²SCAN+rVV10."}, {"quantity": "energy of the whole removal from this site", "definition": "[the starting surface] + CO → [the surface without its Cd atom and 2 F] + CdF₂(CO)", "eV": {"r²SCAN+rVV10": 4.54, "HSE06-D3(BJ)": 4.01, "rev-vdW-DF2": 3.61, "RPBE": 2.34, "ωB97M-V": 4.52}, "agreement": "The 4 methods with dispersion agree on the sign, and span 0.93 eV, or 20% of r²SCAN+rVV10's value. RPBE, without dispersion, has the same sign as r²SCAN+rVV10."}, {"quantity": "energy of the whole removal from the bulk crystal", "definition": "[one Cd atom's share of the bulk crystal] + CO → CdF₂(CO)", "eV": {"r²SCAN+rVV10": 3.07, "HSE06-D3(BJ)": 2.74, "rev-vdW-DF2": 2.36, "RPBE": 1.43, "ωB97M-V": 3.0}, "agreement": "The 4 methods with dispersion agree on the sign, and span 0.71 eV, or 23% of r²SCAN+rVV10's value. RPBE, without dispersion, has the same sign as r²SCAN+rVV10."}], "states": {"about": "All of these are r²SCAN+rVV10's, unless a key names another method. An atom's number is its place in the cell, and a bonded neighbour is any atom within about 1.3 times the sum of the covalent radii. A slab's gap and edges are those of the whole thin slab at its k-points, surface states and underside included, so they aren't the material's own. Where a molecule has no bound empty level, its LUMO is a state of its box. The dipole is the whole cell's, and is positive where its positive end is on top. Numbers differ from state to state. Positions are those of the reacting atom, its ligands and their bonded neighbours, or of the atoms around a vacancy, with the vacuum along +z.", "each": [{"state": "the starting surface", "formula": "Cd₃₆F₇₂", "bonded_neighbours_Å": {"Cd30": "F82 2.32, F85 2.32, F83 2.33, F94 2.33, F49 2.33, F80 2.33, F92 2.33"}, "bonds_that_tie_it_to_the_surface_Å": {"Cd30": [2.32, 2.32, 2.33, 2.33, 2.33, 2.33, 2.33]}, "bader_charges_e": {"Cd30": 1.53}, "gap_eV": {"r²SCAN+rVV10": 3.99, "HSE06-D3(BJ)": 5.39}, "band_edges_from_the_vacuum_eV": {"r²SCAN+rVV10": {"highest_filled": -8.62, "lowest_empty": -4.63}, "HSE06-D3(BJ)": {"highest_filled": -9.58, "lowest_empty": -4.19}}, "dipole_e_Å": 0.01, "positions_Å": "Cd30 3.29 5.69 13.00; F49 1.09 5.69 12.21; F80 3.29 5.69 10.67; F82 4.38 3.79 12.22; F83 4.38 7.59 12.22; F85 2.19 7.59 13.78; F92 2.18 3.79 13.78; F94 5.47 5.69 13.78"}, {"state": "the surface with 1 CO on its Cd atom", "formula": "Cd₃₆COF₇₂", "other_starts_relaxed_by_dft_lie_higher_by_eV": [0.0], "bonded_neighbours_Å": {"Cd30": "F82 2.29, F83 2.30, F49 2.30, F80 2.34, F94 2.44, F92 2.45, F85 2.47, C109 2.43"}, "bonds_that_tie_it_to_the_surface_Å": {"Cd30": [2.29, 2.3, 2.3, 2.34, 2.44, 2.45, 2.47]}, "ligands'_bonds_to_metal_atoms_Å": ["CO: C109–Cd30 2.43"], "rise_from_its_starting_place_Å": 0.04, "bader_charges_e": {"Cd30": 1.5, "C109": 1.24, "sum over the ligands": 0.07}, "gap_eV": {"r²SCAN+rVV10": 4.01, "HSE06-D3(BJ)": 5.41}, "band_edges_from_the_vacuum_eV": {"r²SCAN+rVV10": {"highest_filled": -8.45, "lowest_empty": -4.44}, "HSE06-D3(BJ)": {"highest_filled": -9.42, "lowest_empty": -4.01}}, "dipole_e_Å": 0.15, "positions_Å": "Cd30 3.29 5.68 13.03; F49 1.13 5.69 12.26; F80 3.29 5.69 10.69; F82 4.37 3.81 12.26; F83 4.36 7.56 12.26; F85 2.12 7.71 13.82; F92 2.13 3.68 13.81; F94 5.60 5.69 13.80; C109 3.20 5.73 15.46; O110 3.10 5.78 16.57"}, {"state": "CO", "formula": "CO", "bader_charges_e": {"C1": 1.21}}, {"state": "the surface without its Cd atom and 2 F", "formula": "Cd₃₅F₇₀", "other_starts_relaxed_by_dft_lie_higher_by_eV": [0.18, 0.27], "bonded_neighbours_Å": {"F79": "Cd29 2.22, Cd6 2.25, Cd28 2.25", "F82": "Cd30 2.22, Cd7 2.22, Cd29 2.38", "F48": "Cd24 2.19, Cd23 2.25, Cd6 2.33", "F81": "Cd34 2.19, Cd32 2.25, Cd28 2.33", "F90": "Cd32 2.18, Cd23 2.18", "Cd23": "F90 2.18, F48 2.25, F88 2.33, F73 2.34, F49 2.37, F78 2.39", "Cd32": "F90 2.18, F81 2.25, F93 2.33, F83 2.34, F80 2.37, F78 2.39", "Cd7": "F82 2.22, F44 2.24, F71 2.24, F86 2.27, F45 2.28, F91 2.31"}, "gap_eV": {"r²SCAN+rVV10": 3.49, "HSE06-D3(BJ)": 4.94}, "dipole_e_Å": 0.08, "positions_Å": "Cd7 3.45 9.62 12.95; Cd23 0.04 3.79 13.03; Cd32 3.27 1.93 13.03; F48 0.89 5.75 12.31; F79 3.29 5.69 10.60; F81 4.53 3.65 12.31; F82 4.47 7.74 12.34; F90 1.91 3.31 14.03"}, {"state": "CdF₂(CO)", "formula": "CdCOF₂", "bonded_neighbours_Å": {"Cd1": "F3 1.94, F2 1.94"}, "bader_charges_e": {"Cd1": 1.33, "F2": -0.69, "F3": -0.69, "C4": 1.21}, "homo_lumo_gap_eV": {"r²SCAN+rVV10": 5.22, "HSE06-D3(BJ)": 6.87}, "positions_Å": "Cd1 7.43 6.81 8.02; F2 8.58 6.56 6.49; F3 6.17 6.95 9.49; C4 9.11 8.66 9.09; O5 9.81 9.43 9.51"}, {"state": "CdF₂", "formula": "CdF₂", "bonded_neighbours_Å": {"Cd1": "F3 1.92, F2 1.92"}, "bader_charges_e": {"Cd1": 1.34, "F3": -0.67}}]}, "run_times": ["r²SCAN+rVV10 relaxation in our DFT code, with the learned potential PET-MAD choosing the steps, 9 runs (105 to 110 atoms): 30 to 185 s each on 16 vCPUs (AMD EPYC, Intel Xeon).", "r²SCAN+rVV10 single point in our DFT code, with a search for lower electronic states, 9 runs (105 to 110 atoms): 50 to 153 s each on 16 vCPUs (AMD EPYC, Intel Xeon 6975P-C).", "search for low forms with the learned potential PET-MAD and D3(BJ), 5 runs (105 to 110 atoms): 1,081 to 3,679 s each on 16 vCPUs (AMD EPYC, Intel Xeon).", "search for low forms with the learned potential PET-MAD and D3(BJ) (108 atoms): 2,340 s on 32 vCPUs (AMD EPYC).", "rev-vdW-DF2 single point in our DFT code, with a search for lower electronic states, 4 runs (105 to 110 atoms): 38 to 129 s each on 16 vCPUs (AMD EPYC, AMD EPYC 9755).", "RPBE single point in our DFT code, with a search for lower electronic states, 4 runs (105 to 110 atoms): 29 to 78 s each on 16 vCPUs (AMD EPYC, Intel Xeon 6975P-C).", "HSE06-D3(BJ) single point in our DFT code, with a search for lower electronic states, 3 runs (105 to 108 atoms): 15 to 16 s each on one H200.", "ωB97M-V single point in our DFT code, with a search for lower electronic states, 3 runs (105 to 108 atoms): 32 to 40 s each on one H200.", "HSE06-D3(BJ) single point in our DFT code, with a search for lower electronic states (110 atoms): 19 s on one H100.", "ωB97M-V single point in our DFT code, with a search for lower electronic states (110 atoms): 41 s on one H100.", "search for a molecule's low forms with the learned potential OrbMol-v2, 3 runs (3 to 5 atoms): 7 to 15 s each on 8 vCPUs (AMD EPYC).", "r²SCAN+rVV10 relaxation of a molecule in our DFT code, with the learned potential OrbMol-v2 choosing the steps, 3 runs (2 to 5 atoms): 11 to 22 s each on 16 vCPUs (AMD EPYC).", "r²SCAN+rVV10 single point of a molecule in our DFT code, with a search for lower electronic states, 3 runs (2 to 5 atoms): 35 to 48 s each on 8 vCPUs (AMD EPYC, AMD EPYC 9755).", "rev-vdW-DF2 single point of a molecule in our DFT code, with a search for lower electronic states, 3 runs (2 to 5 atoms): 18 to 47 s each on 8 vCPUs (AMD EPYC, AMD EPYC 9755).", "RPBE single point of a molecule in our DFT code, with a search for lower electronic states, 3 runs (2 to 5 atoms): 9 to 17 s each on 8 vCPUs (AMD EPYC, AMD EPYC 9755).", "HSE06-D3(BJ) single point of a molecule in our DFT code, with a search for lower electronic states, 2 runs (2 to 3 atoms): 18 to 26 s each on 8 vCPUs (AMD EPYC).", "ωB97M-V single point of a molecule in our DFT code, with a search for lower electronic states, 2 runs (2 to 3 atoms): 61 to 92 s each on 8 vCPUs (AMD EPYC).", "HSE06-D3(BJ) single point of a molecule in our DFT code, with a search for lower electronic states (5 atoms): 32 s on 16 vCPUs (Intel Xeon 6975P-C).", "ωB97M-V single point of a molecule in our DFT code, with a search for lower electronic states (5 atoms): 83 s on 16 vCPUs (Intel Xeon 6975P-C).", "r²SCAN+rVV10 single point of the bulk crystal in our DFT code, with a search for lower electronic states (3 atoms): 3 s on 16 vCPUs (AMD EPYC).", "rev-vdW-DF2 single point of the bulk crystal in our DFT code, with a search for lower electronic states (3 atoms): 5 s on 16 vCPUs (AMD EPYC).", "RPBE single point of the bulk crystal in our DFT code, with a search for lower electronic states (3 atoms): 4 s on 16 vCPUs (AMD EPYC).", "HSE06-D3(BJ) single point of the bulk crystal in our DFT code, with a search for lower electronic states (3 atoms): 40 s on 16 vCPUs (AMD EPYC).", "ωB97M-V single point of the bulk crystal in our DFT code, with a search for lower electronic states (3 atoms): 17 s on one H200."]}